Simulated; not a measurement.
{"formula": "Sr2Ag3In", "space_group": "Cm", "property": "Bader charges", "method": {"name": "r²SCAN, with Bader's analysis of the density", "program": "our DFT code", "known_error": "In our tests on over 100 crystals, our DFT code's and VASP's mean charges of an element differed by 0.01 e in the median, and by about 0.3 e at most, in perchlorates, where our DFT code's match a calculation with all the electrons."}, "notes": ["Sites are numbered by element in the order of the structure's list, and are given only where an element's atoms differ by 0.05 e or more.", "A Bader charge is not an oxidation state: in a salt it's usually smaller, and in an alloy it also counts how the atoms share the space.", "Our own script averages the atoms' charges, and gives any maximum of the density on a bond between two like atoms of a non-metal or metalloid to those atoms.", "Electrons between the atoms, as in an electride, count as an atom's unless the density has a maximum there."], "structure": {"cell": {"a": 11.145, "b": 4.909, "c": 7.876, "beta": 132.22}, "sites": [["Sr", "2a", 0, 0, 0], ["Sr", "2a", 0.1024, 0, 0.6024], ["Ag", "2a", 0.3858, 0, 0.1923], ["Ag", "2a", 0.3897, 0, 0.5801], ["Ag", "2a", 0.7098, 0, 0.0204], ["In", "2a", 0.7206, 0, 0.4049]], "relaxed_in": "r²SCAN", "starting_structure": "a calculated one from the Alexandria database"}, "values": {"mean_charges_e": {"Sr": 1.35, "Ag": -0.75, "In": -0.47}, "charges_of_unlike_sites_e": {"Ag1": -0.7, "Ag2": -0.79, "Ag3": -0.75}, "mean_basin_volumes_Å3": {"Sr": 20.9, "Ag": 29.0, "In": 30.7}}, "ground_state": {"method": "r²SCAN", "program": "our DFT code", "energy_above_hull_meV_per_atom": 30, "magnetic_order": "none"}, "run_times": {"this_property": ["Our DFT code, r²SCAN single point with Bader charges (6 atoms, 560 k-points): 49 s on 4 vCPUs (AMD EPYC)."]}}